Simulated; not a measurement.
{"formula": "C18H16BrFO2", "space_group": "P1", "property": "electric field gradients and quadrupole couplings", "method": {"name": "r²SCAN+rVV10", "program": "dft", "known_error": "In our tests on 74 crystals, 83 quadrupole couplings of various elements lay typically 10% from the measured ones, and within 25% four times in five, though small ones can be far off."}, "notes": ["The gradients are for atoms at rest. Vzz is the tensor's principal value of largest size. A coupling is the size of eQVzz/h, for the isotope's tabulated quadrupole moment Q (Stone, IAEA, INDC(NDS)-0833, 2021). A site's number counts its element's sites in the structure's order.", "Our tests had no ²H. Where water or a CH₃, NH₃ or NH₄ group turns, a measured coupling is an average, and can be far smaller.", "The remaining notes are on the crystal's structure and ground state.", "In a crystal of molecules, the gap in r²SCAN+rVV10 was typically 35 to 45% narrower than by G₀W₀ in our tests."], "caution": "Some of these results are doubtful; see the notes after them.", "structure": {"cell": {"a": 6.564, "b": 8.542, "c": 14.167, "alpha": 87.9, "beta": 82.8, "gamma": 77.88}, "sites": [["C", "1a", 0, 0, 0], ["C", "1a", 0.0084, 0.5023, 0.9761], ["C", "1a", 0.0692, 0.9632, 0.3661], ["C", "1a", 0.104, 0.4061, 0.322], ["C", "1a", 0.1425, 0.4392, 0.8139], ["C", "1a", 0.1783, 0.4515, 0.9076], ["C", "1a", 0.309, 0.7809, 0.5662], ["C", "1a", 0.399, 0.792, 0.6484], ["C", "1a", 0.426, 0.7045, 0.9985], ["C", "1a", 0.4389, 0.7247, 0.4841], ["C", "1a", 0.4853, 0.811, 0.1578], ["C", "1a", 0.5708, 0.4682, 0.0987], ["C", "1a", 0.5627, 0.7713, 0.0553], ["C", "1a", 0.6192, 0.5911, 0.0255], ["C", "1a", 0.6146, 0.7485, 0.6501], ["C", "1a", 0.624, 0.9842, 0.9341], ["C", "1a", 0.6559, 0.6813, 0.4831], ["C", "1a", 0.6665, 0.146, 0.5423], ["C", "1a", 0.6959, 0.2261, 0.1753], ["C", "1a", 0.6881, 0.2582, 0.4701], ["C", "1a", 0.6943, 0.8817, 0.0076], ["C", "1a", 0.7166, 0.527, 0.3253], ["C", "1a", 0.7416, 0.6928, 0.5673], ["C", "1a", 0.7404, 0.0936, 0.8939], ["C", "1a", 0.7732, 0.5245, 0.8574], ["C", "1a", 0.7916, 0.6289, 0.3922], ["C", "1a", 0.8036, 0.5395, 0.9519], ["C", "1a", 0.8111, 0.1124, 0.6079], ["C", "1a", 0.8558, 0.3368, 0.4615], ["C", "1a", 0.8834, 0.8908, 0.0402], ["C", "1a", 0.8922, 0.4474, 0.3796], ["C", "1a", 0.9182, 0.7435, 0.3455], ["C", "1a", 0.9286, 0.1018, 0.9269], ["C", "1a", 0.9414, 0.4748, 0.7877], ["C", "1a", 0.9769, 0.1919, 0.6009], ["C", "1a", 0.9994, 0.3032, 0.5284], ["H", "1a", 0.0369, 0.5107, 0.0493], ["H", "1a", 0.0184, 0.188, 0.8962], ["H", "1a", 0.0897, 0.167, 0.6521], ["H", "1a", 0.1002, 0.027, 0.4259], ["H", "1a", 0.1104, 0.4699, 0.2544], ["H", "1a", 0.13, 0.3637, 0.5235], ["H", "1a", 0.1449, 0.0073, 0.0271], ["H", "1a", 0.1512, 0.2772, 0.3101], ["H", "1a", 0.1409, 0.8164, 0.5655], ["H", "1a", 0.2135, 0.9084, 0.3228], ["H", "1a", 0.2789, 0.6842, 0.0348], ["H", "1a", 0.3361, 0.4208, 0.9274], ["H", "1a", 0.3689, 0.7136, 0.42], ["H", "1a", 0.3912, 0.7284, 0.1914], ["H", "1a", 0.4239, 0.7399, 0.9246], ["H", "1a", 0.4762, 0.9802, 0.9085], ["H", "1a", 0.5372, 0.0839, 0.5471], ["H", "1a", 0.5627, 0.5011, 0.3446], ["H", "1a", 0.6145, 0.8176, 0.1982], ["H", "1a", 0.59, 0.1634, 0.146], ["H", "1a", 0.5742, 0.2828, 0.4195], ["H", "1a", 0.6252, 0.2733, 0.245], ["H", "1a", 0.6158, 0.5501, 0.8368], ["H", "1a", 0.6827, 0.7576, 0.7149], ["H", "1a", 0.6833, 0.1732, 0.8372], ["H", "1a", 0.7593, 0.548, 0.2504], ["H", "1a", 0.7948, 0.0252, 0.6644], ["H", "1a", 0.8474, 0.1468, 0.1792], ["H", "1a", 0.91, 0.6581, 0.5681], ["H", "1a", 0.9376, 0.8146, 0.0989], ["H", "1a", 0.9145, 0.4624, 0.7148], ["H", "1a", 0.9694, 0.0438, 0.3214], ["O", "1a", 0.3976, 0.4691, 0.1406], ["O", "1a", 0.7385, 0.3542, 0.112], ["O", "1a", 0.96, 0.8432, 0.4076], ["O", "1a", 0.9762, 0.748, 0.2608], ["Br", "1a", 0.2214, 0.8659, 0.7613], ["Br", "1a", 0.3729, 0.3679, 0.7192], ["F", "1a", 0.2576, 0.4488, 0.3719], ["F", "1a", 0.3534, 0.9648, 0.161]], "relaxed_in": "r²SCAN+rVV10", "starting_structure": "a measured one from the Crystallography Open Database"}, "values": {"sites": {"C1": {"Vzz_1e21_V_per_m2": 3.07, "asymmetry": 0.08}, "C2": {"Vzz_1e21_V_per_m2": 2.96, "asymmetry": 0.02}, "C3": {"Vzz_1e21_V_per_m2": 4.97, "asymmetry": 0.1}, "C4": {"Vzz_1e21_V_per_m2": 5.9, "asymmetry": 0.3}, "C5": {"Vzz_1e21_V_per_m2": -3.48, "asymmetry": 0.62}, "C6": {"Vzz_1e21_V_per_m2": 2.44, "asymmetry": 0.23}, "C7": {"Vzz_1e21_V_per_m2": 2.54, "asymmetry": 0.19}, "C8": {"Vzz_1e21_V_per_m2": -3.47, "asymmetry": 0.57}, "C9": {"Vzz_1e21_V_per_m2": 1.83, "asymmetry": 0.5}, "C10": {"Vzz_1e21_V_per_m2": 2.89, "asymmetry": 0.08}, "C11": {"Vzz_1e21_V_per_m2": 5.68, "asymmetry": 0.26}, "C12": {"Vzz_1e21_V_per_m2": -3.27, "asymmetry": 1.0}, "C13": {"Vzz_1e21_V_per_m2": 2.15, "asymmetry": 0.33}, "C14": {"Vzz_1e21_V_per_m2": 1.93, "asymmetry": 0.94}, "C15": {"Vzz_1e21_V_per_m2": 2.48, "asymmetry": 0.21}, "C16": {"Vzz_1e21_V_per_m2": 2.89, "asymmetry": 0.17}, "C17": {"Vzz_1e21_V_per_m2": 2.13, "asymmetry": 0.77}, "C18": {"Vzz_1e21_V_per_m2": 3.1, "asymmetry": 0.13}, "C19": {"Vzz_1e21_V_per_m2": 4.98, "asymmetry": 0.04}, "C20": {"Vzz_1e21_V_per_m2": 2.79, "asymmetry": 0.14}, "C21": {"Vzz_1e21_V_per_m2": 2.3, "asymmetry": 0.7}, "C22": {"Vzz_1e21_V_per_m2": 1.76, "asymmetry": 0.66}, "C23": {"Vzz_1e21_V_per_m2": 2.86, "asymmetry": 0.09}, "C24": {"Vzz_1e21_V_per_m2": 3.07, "asymmetry": 0.11}, "C25": {"Vzz_1e21_V_per_m2": 2.86, "asymmetry": 0.08}, "C26": {"Vzz_1e21_V_per_m2": 1.91, "asymmetry": 0.94}, "C27": {"Vzz_1e21_V_per_m2": 2.17, "asymmetry": 0.74}, "C28": {"Vzz_1e21_V_per_m2": 3.06, "asymmetry": 0.12}, "C29": {"Vzz_1e21_V_per_m2": 2.36, "asymmetry": 0.65}, "C30": {"Vzz_1e21_V_per_m2": 2.89, "asymmetry": 0.11}, "C31": {"Vzz_1e21_V_per_m2": 2.14, "asymmetry": 0.29}, "C32": {"Vzz_1e21_V_per_m2": -3.3, "asymmetry": 0.99}, "C33": {"Vzz_1e21_V_per_m2": 3.17, "asymmetry": 0.08}, "C34": {"Vzz_1e21_V_per_m2": 2.52, "asymmetry": 0.2}, "C35": {"Vzz_1e21_V_per_m2": 3.21, "asymmetry": 0.06}, "C36": {"Vzz_1e21_V_per_m2": 2.85, "asymmetry": 0.13}, "H1": {"Vzz_1e21_V_per_m2": 2.84, "asymmetry": 0.06, "isotope": "2H", "quadrupole_coupling_size_MHz": 0.196, "highest_NQR_line_MHz": 0.15}, "H2": {"Vzz_1e21_V_per_m2": 2.89, "asymmetry": 0.06, "isotope": "2H", "quadrupole_coupling_size_MHz": 0.2, "highest_NQR_line_MHz": 0.153}, "H3": {"Vzz_1e21_V_per_m2": 2.84, "asymmetry": 0.05, "isotope": "2H", "quadrupole_coupling_size_MHz": 0.196, "highest_NQR_line_MHz": 0.15}, "H4": {"Vzz_1e21_V_per_m2": 2.76, "asymmetry": 0.09, "isotope": "2H", "quadrupole_coupling_size_MHz": 0.191, "highest_NQR_line_MHz": 0.147}, "H5": {"Vzz_1e21_V_per_m2": 2.65, "asymmetry": 0.09, "isotope": "2H", "quadrupole_coupling_size_MHz": 0.183, "highest_NQR_line_MHz": 0.142}, "H6": {"Vzz_1e21_V_per_m2": 2.84, "asymmetry": 0.06, "isotope": "2H", "quadrupole_coupling_size_MHz": 0.196, "highest_NQR_line_MHz": 0.15}, "H7": {"Vzz_1e21_V_per_m2": 2.84, "asymmetry": 0.05, "isotope": "2H", "quadrupole_coupling_size_MHz": 0.196, "highest_NQR_line_MHz": 0.15}, "H8": {"Vzz_1e21_V_per_m2": 2.7, "asymmetry": 0.09, "isotope": "2H", "quadrupole_coupling_size_MHz": 0.186, "highest_NQR_line_MHz": 0.144}, "H9": {"Vzz_1e21_V_per_m2": 2.87, "asymmetry": 0.06, "isotope": "2H", "quadrupole_coupling_size_MHz": 0.198, "highest_NQR_line_MHz": 0.152}, "H10": {"Vzz_1e21_V_per_m2": 2.79, "asymmetry": 0.1, "isotope": "2H", "quadrupole_coupling_size_MHz": 0.193, "highest_NQR_line_MHz": 0.149}, "H11": {"Vzz_1e21_V_per_m2": 2.9, "asymmetry": 0.04, "isotope": "2H", "quadrupole_coupling_size_MHz": 0.201, "highest_NQR_line_MHz": 0.152}, "H12": {"Vzz_1e21_V_per_m2": 2.89, "asymmetry": 0.07, "isotope": "2H", "quadrupole_coupling_size_MHz": 0.2, "highest_NQR_line_MHz": 0.153}, "H13": {"Vzz_1e21_V_per_m2": 2.9, "asymmetry": 0.07, "isotope": "2H", "quadrupole_coupling_size_MHz": 0.2, "highest_NQR_line_MHz": 0.153}, "H14": {"Vzz_1e21_V_per_m2": 2.6, "asymmetry": 0.08, "isotope": "2H", "quadrupole_coupling_size_MHz": 0.18, "highest_NQR_line_MHz": 0.138}, "H15": {"Vzz_1e21_V_per_m2": 2.89, "asymmetry": 0.03, "isotope": "2H", "quadrupole_coupling_size_MHz": 0.2, "highest_NQR_line_MHz": 0.151}, "H16": {"Vzz_1e21_V_per_m2": 2.86, "asymmetry": 0.06, "isotope": "2H", "quadrupole_coupling_size_MHz": 0.198, "highest_NQR_line_MHz": 0.152}, "H17": {"Vzz_1e21_V_per_m2": 2.86, "asymmetry": 0.06, "isotope": "2H", "quadrupole_coupling_size_MHz": 0.198, "highest_NQR_line_MHz": 0.151}, "H18": {"Vzz_1e21_V_per_m2": 2.84, "asymmetry": 0.03, "isotope": "2H", "quadrupole_coupling_size_MHz": 0.197, "highest_NQR_line_MHz": 0.149}, "H19": {"Vzz_1e21_V_per_m2": 2.63, "asymmetry": 0.08, "isotope": "2H", "quadrupole_coupling_size_MHz": 0.181, "highest_NQR_line_MHz": 0.14}, "H20": {"Vzz_1e21_V_per_m2": 2.7, "asymmetry": 0.1, "isotope": "2H", "quadrupole_coupling_size_MHz": 0.186, "highest_NQR_line_MHz": 0.144}, "H21": {"Vzz_1e21_V_per_m2": 2.87, "asymmetry": 0.07, "isotope": "2H", "quadrupole_coupling_size_MHz": 0.199, "highest_NQR_line_MHz": 0.152}, "H22": {"Vzz_1e21_V_per_m2": 2.77, "asymmetry": 0.1, "isotope": "2H", "quadrupole_coupling_size_MHz": 0.191, "highest_NQR_line_MHz": 0.148}, "H23": {"Vzz_1e21_V_per_m2": 2.85, "asymmetry": 0.06, "isotope": "2H", "quadrupole_coupling_size_MHz": 0.197, "highest_NQR_line_MHz": 0.151}, "H24": {"Vzz_1e21_V_per_m2": 2.86, "asymmetry": 0.06, "isotope": "2H", "quadrupole_coupling_size_MHz": 0.197, "highest_NQR_line_MHz": 0.151}, "H25": {"Vzz_1e21_V_per_m2": 2.85, "asymmetry": 0.05, "isotope": "2H", "quadrupole_coupling_size_MHz": 0.197, "highest_NQR_line_MHz": 0.15}, "H26": {"Vzz_1e21_V_per_m2": 2.88, "asymmetry": 0.05, "isotope": "2H", "quadrupole_coupling_size_MHz": 0.199, "highest_NQR_line_MHz": 0.152}, "H27": {"Vzz_1e21_V_per_m2": 2.89, "asymmetry": 0.05, "isotope": "2H", "quadrupole_coupling_size_MHz": 0.2, "highest_NQR_line_MHz": 0.152}, "H28": {"Vzz_1e21_V_per_m2": 2.79, "asymmetry": 0.09, "isotope": "2H", "quadrupole_coupling_size_MHz": 0.193, "highest_NQR_line_MHz": 0.149}, "H29": {"Vzz_1e21_V_per_m2": 2.88, "asymmetry": 0.06, "isotope": "2H", "quadrupole_coupling_size_MHz": 0.199, "highest_NQR_line_MHz": 0.152}, "H30": {"Vzz_1e21_V_per_m2": 2.79, "asymmetry": 0.07, "isotope": "2H", "quadrupole_coupling_size_MHz": 0.193, "highest_NQR_line_MHz": 0.148}, "H31": {"Vzz_1e21_V_per_m2": 2.86, "asymmetry": 0.07, "isotope": "2H", "quadrupole_coupling_size_MHz": 0.198, "highest_NQR_line_MHz": 0.152}, "H32": {"Vzz_1e21_V_per_m2": 2.78, "asymmetry": 0.1, "isotope": "2H", "quadrupole_coupling_size_MHz": 0.192, "highest_NQR_line_MHz": 0.149}, "O1": {"Vzz_1e21_V_per_m2": -14.7, "asymmetry": 0.05, "isotope": "17O", "quadrupole_coupling_size_MHz": 9.11, "highest_NQR_line_MHz": 2.73}, "O2": {"Vzz_1e21_V_per_m2": 15.7, "asymmetry": 0.35, "isotope": "17O", "quadrupole_coupling_size_MHz": 9.74, "highest_NQR_line_MHz": 2.85}, "O3": {"Vzz_1e21_V_per_m2": 15.7, "asymmetry": 0.36, "isotope": "17O", "quadrupole_coupling_size_MHz": 9.71, "highest_NQR_line_MHz": 2.84}, "O4": {"Vzz_1e21_V_per_m2": -14.6, "asymmetry": 0.05, "isotope": "17O", "quadrupole_coupling_size_MHz": 9.03, "highest_NQR_line_MHz": 2.71}, "Br1": {"Vzz_1e21_V_per_m2": 73.5, "asymmetry": 0.07, "Vzz_axis": "towards a neighbouring C", "isotope": "79Br", "quadrupole_coupling_size_MHz": 549, "highest_NQR_line_MHz": 274}, "Br2": {"Vzz_1e21_V_per_m2": 73.3, "asymmetry": 0.08, "Vzz_axis": "towards a neighbouring C", "isotope": "79Br", "quadrupole_coupling_size_MHz": 547, "highest_NQR_line_MHz": 274}, "F1": {"Vzz_1e21_V_per_m2": 27.7, "asymmetry": 0.02}, "F2": {"Vzz_1e21_V_per_m2": 28.4, "asymmetry": 0.03}}}, "ground_state": {"method": "r²SCAN+rVV10", "program": "dft", "energy_above_hull_meV_per_atom": 222, "magnetic_order": "none"}, "notes_on_the_results": {"notes": ["By Löwdin's projections, Br1's p orbital along the axis of Vzz holds 1.20 electrons, and the two across it 1.94 each on average; Br2's p orbital along the axis of Vzz holds 1.20 electrons, and the two across it 1.94 each on average. These counts move charge from anions to cations, so they compare only between sites with like neighbours, and to about 0.03 electron. In our tests such counts followed large changes of a gradient, but not always those of about 10%.", "Where the asymmetry is near 1, Vzz's sign and axis say little.", "The remaining notes are on the crystal's structure and ground state.", "Its volume ends 5% smaller than in the measured structure from which it began. The calculation leaves out thermal and zero-point expansion."]}, "run_times": {"this_property": ["r²SCAN+rVV10 single point with electric field gradients (76 atoms, 60 k-points): 54 s on 16 vCPUs (Intel Xeon).", "r²SCAN+rVV10 single point (76 atoms, 60 k-points): 95 s on 16 vCPUs (Intel Xeon).", "Together these used 40 vCPU-minutes."]}}